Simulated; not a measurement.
{"series": "A molecule breaks one of a surface atom's bonds (the proton's relay: H₂O; the surface: α-cristobalite SiO₂(101) with 4.9 single silanols per nm²; the site: 1; the bond: to *O (a back bond); the atom's end groups: F; the atom's bonds to the solid: 3)", "what_changes": "the etchant", "about": "These values are gathered from the members' own records, and the series may have further members that aren't given here. A pair of members is compared in the methods that have both. The methods disagree on it if two put it in opposite orders, each by more than any stated margin, and it's otherwise too close to tell if one is within that margin. Signs are counted likewise. A percentage is null where the mean size is within the margin. Agreement between methods doesn't show that they're right.", "quantities": [{"quantity": "the barrier from the lowest earlier minimum on the surface to the saddle, in eV", "methods_and_checks": ["Plane-wave PAW DFT on slabs in VASP 6.6.1, with no zero-point terms. A learned potential proposed the structures, r²SCAN+rVV10 converged them, and any other method is a single point on those. Where 17 saddles from the same search were set against experiments, mostly for small molecules on silicon and metals, r²SCAN+rVV10's energy from the gas was off by 0.38 eV on average (70% of their mean size), and too low in 16. Against seven measured activation energies of eliminations from silanes, halodisilanes and germanes in the gas, r²SCAN+rVV10 with zero-point terms was off by 0.18 eV on average (8%), and missed our mark on the changes between like reactions (0.28 eV off, or about 100% of their mean size). On those molecules ωB97M-V (7%) and CCSD(T) (5%) met our marks. The highest step of one atom's removal didn't predict the measured activation energies of eight whole etches of Si and SiO₂, and missed our mark. Three of those, all by halogens or their atoms, had a stage for which no path to a stable product was found, and the other five were off by 0.8 eV on average (about 80%). These checks, and any counts of repeated searches, are from calculations in our DFT code, another code. The quickest 26 of 28 steps that were searched afresh in both codes had the same sort of outcome, though in one a search found only a part of the path. Their r²SCAN+rVV10 barriers and other energies differed by a mean 0.018 eV (under 2%), and by at most 0.05 eV but for two reaction energies (0.13 and 0.28 eV), whose searches probably found different products. The other 2 weren't compared. RPBE has no dispersion term, so can put a state that dispersion binds, as it does a large adsorbed molecule, far too high. The methods' agreement is therefore also counted without it. A value “on a cluster” is a hybrid's on the slab, corrected to the named method on a cluster that is cut from it, and so isn't independent of that hybrid's."], "members": [{"member": "HCl", "note": "Its own record lists a doubt. In its adsorbed complex a proton is shared or has passed to a base.", "r²SCAN+rVV10": 1.87, "CCSD(T) on a cluster": 2.01, "HSE06-D3(BJ)": 1.95, "rev-vdW-DF2": 1.84, "RPBE": 2.05, "ωB97M-V on a cluster": 1.96}, {"member": "H₂O", "r²SCAN+rVV10": 1.35, "CCSD(T) on a cluster": 1.6, "HSE06-D3(BJ)": 1.46, "rev-vdW-DF2": 1.34, "RPBE": 1.72, "ωB97M-V on a cluster": 1.48}], "agreement": {"margin": 0.03, "all methods but CCSD(T) on a cluster and RPBE and ωB97M-V on a cluster": {"on_each_member's_sign": {"agree": 2, "disagree": 0}, "on_each_pair's_order": {"agree": 1, "disagree": 0}}, "all methods": {"on_each_member's_sign": {"agree": 2, "disagree": 0}, "on_each_pair's_order": {"agree": 1, "disagree": 0}}, "HSE06-D3(BJ) against r²SCAN+rVV10": {"on_each_member's_sign": {"agree": 2, "disagree": 0}, "on_each_pair's_order": {"agree": 1, "disagree": 0}, "mean_difference": 0.095, "mean_absolute_difference_as_percent_of_the_mean_size": 5.9, "mean_absolute_difference_in_changes_between_members_as_percent_of_their_mean_size": 5.8}, "rev-vdW-DF2 against r²SCAN+rVV10": {"on_each_member's_sign": {"agree": 2, "disagree": 0}, "on_each_pair's_order": {"agree": 1, "disagree": 0}, "mean_difference": -0.02, "mean_absolute_difference_as_percent_of_the_mean_size": 1.2, "mean_absolute_difference_in_changes_between_members_as_percent_of_their_mean_size": 3.8}, "CCSD(T) on a cluster against r²SCAN+rVV10": {"on_each_member's_sign": {"agree": 2, "disagree": 0}, "on_each_pair's_order": {"agree": 1, "disagree": 0}, "mean_difference": 0.195, "mean_absolute_difference_as_percent_of_the_mean_size": 12.1, "mean_absolute_difference_in_changes_between_members_as_percent_of_their_mean_size": 21.2}, "RPBE against r²SCAN+rVV10": {"on_each_member's_sign": {"agree": 2, "disagree": 0}, "on_each_pair's_order": {"agree": 1, "disagree": 0}, "mean_difference": 0.275, "mean_absolute_difference_as_percent_of_the_mean_size": 17.1, "mean_absolute_difference_in_changes_between_members_as_percent_of_their_mean_size": 36.5}, "ωB97M-V on a cluster against r²SCAN+rVV10": {"on_each_member's_sign": {"agree": 2, "disagree": 0}, "on_each_pair's_order": {"agree": 1, "disagree": 0}, "mean_difference": 0.11, "mean_absolute_difference_as_percent_of_the_mean_size": 6.8, "mean_absolute_difference_in_changes_between_members_as_percent_of_their_mean_size": 7.7}}}, {"quantity": "the largest rise on the whole way from the reactants to the products, any desorption included, in eV", "methods_and_checks": ["Plane-wave PAW DFT on slabs in VASP 6.6.1, with no zero-point terms. A learned potential proposed the structures, r²SCAN+rVV10 converged them, and any other method is a single point on those. Where 17 saddles from the same search were set against experiments, mostly for small molecules on silicon and metals, r²SCAN+rVV10's energy from the gas was off by 0.38 eV on average (70% of their mean size), and too low in 16. Against seven measured activation energies of eliminations from silanes, halodisilanes and germanes in the gas, r²SCAN+rVV10 with zero-point terms was off by 0.18 eV on average (8%), and missed our mark on the changes between like reactions (0.28 eV off, or about 100% of their mean size). On those molecules ωB97M-V (7%) and CCSD(T) (5%) met our marks. The highest step of one atom's removal didn't predict the measured activation energies of eight whole etches of Si and SiO₂, and missed our mark. Three of those, all by halogens or their atoms, had a stage for which no path to a stable product was found, and the other five were off by 0.8 eV on average (about 80%). These checks, and any counts of repeated searches, are from calculations in our DFT code, another code. The quickest 26 of 28 steps that were searched afresh in both codes had the same sort of outcome, though in one a search found only a part of the path. Their r²SCAN+rVV10 barriers and other energies differed by a mean 0.018 eV (under 2%), and by at most 0.05 eV but for two reaction energies (0.13 and 0.28 eV), whose searches probably found different products. The other 2 weren't compared. RPBE has no dispersion term, so can put a state that dispersion binds, as it does a large adsorbed molecule, far too high. The methods' agreement is therefore also counted without it. A value “on a cluster” is a hybrid's on the slab, corrected to the named method on a cluster that is cut from it, and so isn't independent of that hybrid's."], "members": [{"member": "HCl", "note": "Its own record lists a doubt. In its adsorbed complex a proton is shared or has passed to a base. It includes the relay's own desorption. In r²SCAN+rVV10 its surface after the step lies 0.73 eV above the lowest product found, so a better way to the gas may need up to that much less.", "r²SCAN+rVV10": 2.21, "CCSD(T) on a cluster": 2.05, "HSE06-D3(BJ)": 2.16, "rev-vdW-DF2": 2.15, "RPBE": 2.05, "ωB97M-V on a cluster": 2.12}, {"member": "H₂O", "note": "It includes the relay's own desorption. In r²SCAN+rVV10 its surface after the step lies 0.44 eV above the lowest product found, so a better way to the gas may need up to that much less.", "r²SCAN+rVV10": 1.49, "CCSD(T) on a cluster": 1.6, "HSE06-D3(BJ)": 1.49, "rev-vdW-DF2": 1.51, "RPBE": 1.72, "ωB97M-V on a cluster": 1.5}], "agreement": {"margin": 0.03, "all methods but CCSD(T) on a cluster and RPBE and ωB97M-V on a cluster": {"on_each_member's_sign": {"agree": 2, "disagree": 0}, "on_each_pair's_order": {"agree": 1, "disagree": 0}}, "all methods": {"on_each_member's_sign": {"agree": 2, "disagree": 0}, "on_each_pair's_order": {"agree": 1, "disagree": 0}}, "HSE06-D3(BJ) against r²SCAN+rVV10": {"on_each_member's_sign": {"agree": 2, "disagree": 0}, "on_each_pair's_order": {"agree": 1, "disagree": 0}, "mean_difference": -0.025, "mean_absolute_difference_as_percent_of_the_mean_size": 1.4, "mean_absolute_difference_in_changes_between_members_as_percent_of_their_mean_size": 6.9}, "rev-vdW-DF2 against r²SCAN+rVV10": {"on_each_member's_sign": {"agree": 2, "disagree": 0}, "on_each_pair's_order": {"agree": 1, "disagree": 0}, "mean_difference": -0.02, "mean_absolute_difference_as_percent_of_the_mean_size": 2.2, "mean_absolute_difference_in_changes_between_members_as_percent_of_their_mean_size": 11.1}, "CCSD(T) on a cluster against r²SCAN+rVV10": {"on_each_member's_sign": {"agree": 2, "disagree": 0}, "on_each_pair's_order": {"agree": 1, "disagree": 0}, "mean_difference": -0.025, "mean_absolute_difference_as_percent_of_the_mean_size": 7.3, "mean_absolute_difference_in_changes_between_members_as_percent_of_their_mean_size": 37.5}, "RPBE against r²SCAN+rVV10": {"on_each_member's_sign": {"agree": 2, "disagree": 0}, "on_each_pair's_order": {"agree": 1, "disagree": 0}, "mean_difference": 0.035, "mean_absolute_difference_as_percent_of_the_mean_size": 10.5, "mean_absolute_difference_in_changes_between_members_as_percent_of_their_mean_size": 54.2}, "ωB97M-V on a cluster against r²SCAN+rVV10": {"on_each_member's_sign": {"agree": 2, "disagree": 0}, "on_each_pair's_order": {"agree": 1, "disagree": 0}, "mean_difference": -0.04, "mean_absolute_difference_as_percent_of_the_mean_size": 2.7, "mean_absolute_difference_in_changes_between_members_as_percent_of_their_mean_size": 13.9}}}, {"quantity": "the saddle's energy from the gas, in eV", "methods_and_checks": ["Plane-wave PAW DFT on slabs in VASP 6.6.1, with no zero-point terms. A learned potential proposed the structures, r²SCAN+rVV10 converged them, and any other method is a single point on those. Where 17 saddles from the same search were set against experiments, mostly for small molecules on silicon and metals, r²SCAN+rVV10's energy from the gas was off by 0.38 eV on average (70% of their mean size), and too low in 16. Against seven measured activation energies of eliminations from silanes, halodisilanes and germanes in the gas, r²SCAN+rVV10 with zero-point terms was off by 0.18 eV on average (8%), and missed our mark on the changes between like reactions (0.28 eV off, or about 100% of their mean size). On those molecules ωB97M-V (7%) and CCSD(T) (5%) met our marks. The highest step of one atom's removal didn't predict the measured activation energies of eight whole etches of Si and SiO₂, and missed our mark. Three of those, all by halogens or their atoms, had a stage for which no path to a stable product was found, and the other five were off by 0.8 eV on average (about 80%). These checks, and any counts of repeated searches, are from calculations in our DFT code, another code. The quickest 26 of 28 steps that were searched afresh in both codes had the same sort of outcome, though in one a search found only a part of the path. Their r²SCAN+rVV10 barriers and other energies differed by a mean 0.018 eV (under 2%), and by at most 0.05 eV but for two reaction energies (0.13 and 0.28 eV), whose searches probably found different products. The other 2 weren't compared. RPBE has no dispersion term, so can put a state that dispersion binds, as it does a large adsorbed molecule, far too high. The methods' agreement is therefore also counted without it. A value “on a cluster” is a hybrid's on the slab, corrected to the named method on a cluster that is cut from it, and so isn't independent of that hybrid's."], "members": [{"member": "HCl", "note": "Its own record lists a doubt. In its adsorbed complex a proton is shared or has passed to a base.", "r²SCAN+rVV10": 0.46, "CCSD(T) on a cluster": 0.91, "HSE06-D3(BJ)": 0.61, "rev-vdW-DF2": 0.55, "RPBE": 1.62, "ωB97M-V on a cluster": 0.69}, {"member": "H₂O", "r²SCAN+rVV10": 0.1, "CCSD(T) on a cluster": 0.51, "HSE06-D3(BJ)": 0.34, "rev-vdW-DF2": 0.2, "RPBE": 1.28, "ωB97M-V on a cluster": 0.35}], "agreement": {"margin": 0.03, "all methods but CCSD(T) on a cluster and RPBE and ωB97M-V on a cluster": {"on_each_member's_sign": {"agree": 2, "disagree": 0}, "on_each_pair's_order": {"agree": 1, "disagree": 0}}, "all methods": {"on_each_member's_sign": {"agree": 2, "disagree": 0}, "on_each_pair's_order": {"agree": 1, "disagree": 0}}, "HSE06-D3(BJ) against r²SCAN+rVV10": {"on_each_member's_sign": {"agree": 2, "disagree": 0}, "on_each_pair's_order": {"agree": 1, "disagree": 0}, "mean_difference": 0.195, "mean_absolute_difference_as_percent_of_the_mean_size": 69.6, "mean_absolute_difference_in_changes_between_members_as_percent_of_their_mean_size": 25.0}, "rev-vdW-DF2 against r²SCAN+rVV10": {"on_each_member's_sign": {"agree": 2, "disagree": 0}, "on_each_pair's_order": {"agree": 1, "disagree": 0}, "mean_difference": 0.095, "mean_absolute_difference_as_percent_of_the_mean_size": 33.9, "mean_absolute_difference_in_changes_between_members_as_percent_of_their_mean_size": 2.8}, "CCSD(T) on a cluster against r²SCAN+rVV10": {"on_each_member's_sign": {"agree": 2, "disagree": 0}, "on_each_pair's_order": {"agree": 1, "disagree": 0}, "mean_difference": 0.43, "mean_absolute_difference_as_percent_of_the_mean_size": 153.6, "mean_absolute_difference_in_changes_between_members_as_percent_of_their_mean_size": 11.1}, "RPBE against r²SCAN+rVV10": {"on_each_member's_sign": {"agree": 2, "disagree": 0}, "on_each_pair's_order": {"agree": 1, "disagree": 0}, "mean_difference": 1.17, "mean_absolute_difference_as_percent_of_the_mean_size": 417.9, "mean_absolute_difference_in_changes_between_members_as_percent_of_their_mean_size": 5.6}, "ωB97M-V on a cluster against r²SCAN+rVV10": {"on_each_member's_sign": {"agree": 2, "disagree": 0}, "on_each_pair's_order": {"agree": 1, "disagree": 0}, "mean_difference": 0.24, "mean_absolute_difference_as_percent_of_the_mean_size": 85.7, "mean_absolute_difference_in_changes_between_members_as_percent_of_their_mean_size": 5.6}}}, {"quantity": "the adsorption energy, in eV", "methods_and_checks": ["Plane-wave PAW DFT on slabs in VASP 6.6.1, with no zero-point terms. A learned potential proposed the structures, r²SCAN+rVV10 converged them, and any other method is a single point on those. Where 17 saddles from the same search were set against experiments, mostly for small molecules on silicon and metals, r²SCAN+rVV10's energy from the gas was off by 0.38 eV on average (70% of their mean size), and too low in 16. Against seven measured activation energies of eliminations from silanes, halodisilanes and germanes in the gas, r²SCAN+rVV10 with zero-point terms was off by 0.18 eV on average (8%), and missed our mark on the changes between like reactions (0.28 eV off, or about 100% of their mean size). On those molecules ωB97M-V (7%) and CCSD(T) (5%) met our marks. The highest step of one atom's removal didn't predict the measured activation energies of eight whole etches of Si and SiO₂, and missed our mark. Three of those, all by halogens or their atoms, had a stage for which no path to a stable product was found, and the other five were off by 0.8 eV on average (about 80%). These checks, and any counts of repeated searches, are from calculations in our DFT code, another code. The quickest 26 of 28 steps that were searched afresh in both codes had the same sort of outcome, though in one a search found only a part of the path. Their r²SCAN+rVV10 barriers and other energies differed by a mean 0.018 eV (under 2%), and by at most 0.05 eV but for two reaction energies (0.13 and 0.28 eV), whose searches probably found different products. The other 2 weren't compared. RPBE has no dispersion term, so can put a state that dispersion binds, as it does a large adsorbed molecule, far too high. The methods' agreement is therefore also counted without it. A value “on a cluster” is a hybrid's on the slab, corrected to the named method on a cluster that is cut from it, and so isn't independent of that hybrid's."], "members": [{"member": "HCl", "note": "Its own record lists a doubt. In its adsorbed complex a proton is shared or has passed to a base.", "r²SCAN+rVV10": -1.41, "CCSD(T) on a cluster": -1.11, "HSE06-D3(BJ)": -1.34, "rev-vdW-DF2": -1.29, "RPBE": -0.44, "ωB97M-V on a cluster": -1.27}, {"member": "H₂O", "r²SCAN+rVV10": -1.25, "CCSD(T) on a cluster": -1.09, "HSE06-D3(BJ)": -1.13, "rev-vdW-DF2": -1.13, "RPBE": -0.43, "ωB97M-V on a cluster": -1.13}], "agreement": {"margin": 0.03, "all methods but CCSD(T) on a cluster and RPBE and ωB97M-V on a cluster": {"on_each_member's_sign": {"agree": 2, "disagree": 0}, "on_each_pair's_order": {"agree": 1, "disagree": 0}}, "all methods": {"on_each_member's_sign": {"agree": 2, "disagree": 0}, "on_each_pair's_order": {"agree": 0, "disagree": 0, "too_close_to_tell": 1}}, "HSE06-D3(BJ) against r²SCAN+rVV10": {"on_each_member's_sign": {"agree": 2, "disagree": 0}, "on_each_pair's_order": {"agree": 1, "disagree": 0}, "mean_difference": 0.095, "mean_absolute_difference_as_percent_of_the_mean_size": 7.1, "mean_absolute_difference_in_changes_between_members_as_percent_of_their_mean_size": 31.3}, "rev-vdW-DF2 against r²SCAN+rVV10": {"on_each_member's_sign": {"agree": 2, "disagree": 0}, "on_each_pair's_order": {"agree": 1, "disagree": 0}, "mean_difference": 0.12, "mean_absolute_difference_as_percent_of_the_mean_size": 9.0, "mean_absolute_difference_in_changes_between_members_as_percent_of_their_mean_size": 0.0}, "CCSD(T) on a cluster against r²SCAN+rVV10": {"on_each_member's_sign": {"agree": 2, "disagree": 0}, "on_each_pair's_order": {"agree": 0, "disagree": 0, "too_close_to_tell": 1}, "mean_difference": 0.23, "mean_absolute_difference_as_percent_of_the_mean_size": 17.3, "mean_absolute_difference_in_changes_between_members_as_percent_of_their_mean_size": 87.5}, "RPBE against r²SCAN+rVV10": {"on_each_member's_sign": {"agree": 2, "disagree": 0}, "on_each_pair's_order": {"agree": 0, "disagree": 0, "too_close_to_tell": 1}, "mean_difference": 0.895, "mean_absolute_difference_as_percent_of_the_mean_size": 67.3, "mean_absolute_difference_in_changes_between_members_as_percent_of_their_mean_size": 93.7}, "ωB97M-V on a cluster against r²SCAN+rVV10": {"on_each_member's_sign": {"agree": 2, "disagree": 0}, "on_each_pair's_order": {"agree": 1, "disagree": 0}, "mean_difference": 0.13, "mean_absolute_difference_as_percent_of_the_mean_size": 9.8, "mean_absolute_difference_in_changes_between_members_as_percent_of_their_mean_size": 12.5}}}, {"quantity": "the reaction energy, in eV", "methods_and_checks": ["Plane-wave PAW DFT on slabs in VASP 6.6.1, with no zero-point terms. A learned potential proposed the structures, r²SCAN+rVV10 converged them, and any other method is a single point on those. Where 17 saddles from the same search were set against experiments, mostly for small molecules on silicon and metals, r²SCAN+rVV10's energy from the gas was off by 0.38 eV on average (70% of their mean size), and too low in 16. Against seven measured activation energies of eliminations from silanes, halodisilanes and germanes in the gas, r²SCAN+rVV10 with zero-point terms was off by 0.18 eV on average (8%), and missed our mark on the changes between like reactions (0.28 eV off, or about 100% of their mean size). On those molecules ωB97M-V (7%) and CCSD(T) (5%) met our marks. The highest step of one atom's removal didn't predict the measured activation energies of eight whole etches of Si and SiO₂, and missed our mark. Three of those, all by halogens or their atoms, had a stage for which no path to a stable product was found, and the other five were off by 0.8 eV on average (about 80%). These checks, and any counts of repeated searches, are from calculations in our DFT code, another code. The quickest 26 of 28 steps that were searched afresh in both codes had the same sort of outcome, though in one a search found only a part of the path. Their r²SCAN+rVV10 barriers and other energies differed by a mean 0.018 eV (under 2%), and by at most 0.05 eV but for two reaction energies (0.13 and 0.28 eV), whose searches probably found different products. The other 2 weren't compared. RPBE has no dispersion term, so can put a state that dispersion binds, as it does a large adsorbed molecule, far too high. The methods' agreement is therefore also counted without it. A value “on a cluster” is a hybrid's on the slab, corrected to the named method on a cluster that is cut from it, and so isn't independent of that hybrid's."], "members": [{"member": "HCl", "note": "Its own record lists a doubt. In its adsorbed complex a proton is shared or has passed to a base. It's to the lowest product found, which is at another bond or site than the path. The path's own is +0.81 eV in r²SCAN+rVV10.", "r²SCAN+rVV10": 0.08, "HSE06-D3(BJ)": 0.12, "rev-vdW-DF2": 0.11, "RPBE": 0.49}, {"member": "H₂O", "note": "It's to the lowest product found, which is at another bond or site than the path. The path's own is +0.24 eV in r²SCAN+rVV10.", "r²SCAN+rVV10": -0.2, "HSE06-D3(BJ)": -0.07, "rev-vdW-DF2": -0.14, "RPBE": 0.29}], "agreement": {"margin": 0.03, "all methods but RPBE": {"on_each_member's_sign": {"agree": 2, "disagree": 0}, "on_each_pair's_order": {"agree": 1, "disagree": 0}}, "all methods": {"on_each_member's_sign": {"agree": 1, "disagree": 1}, "on_each_pair's_order": {"agree": 1, "disagree": 0}}, "HSE06-D3(BJ) against r²SCAN+rVV10": {"on_each_member's_sign": {"agree": 2, "disagree": 0}, "on_each_pair's_order": {"agree": 1, "disagree": 0}, "mean_difference": 0.085, "mean_absolute_difference_as_percent_of_the_mean_size": 60.7, "mean_absolute_difference_in_changes_between_members_as_percent_of_their_mean_size": 32.1}, "rev-vdW-DF2 against r²SCAN+rVV10": {"on_each_member's_sign": {"agree": 2, "disagree": 0}, "on_each_pair's_order": {"agree": 1, "disagree": 0}, "mean_difference": 0.045, "mean_absolute_difference_as_percent_of_the_mean_size": 32.1, "mean_absolute_difference_in_changes_between_members_as_percent_of_their_mean_size": 10.7}, "RPBE against r²SCAN+rVV10": {"on_each_member's_sign": {"agree": 1, "disagree": 1}, "on_each_pair's_order": {"agree": 1, "disagree": 0}, "mean_difference": 0.45, "mean_absolute_difference_as_percent_of_the_mean_size": 321.4, "mean_absolute_difference_in_changes_between_members_as_percent_of_their_mean_size": 28.6}}}]}